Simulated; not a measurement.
{"formula": "Ca4Sb2O", "space_group": "I4/mmm", "property": "orbital make-up of the electronic states", "method": {"name": "r²SCAN+rVV10, with Löwdin's projections of the states", "program": "our DFT code", "known_error": "In our tests on 61 crystals, our DFT code and VASP agreed within 0.05 eV on a centre and 1 point on a share nine times in ten, but another choice of orbitals often changes a share by 10 to 60% of itself, and typically moves a centre by 0.1 eV, or by 0.3 for an early metal's d and 0.7 for a metal's p."}, "notes": ["Our DFT code projects the states on free atoms' orbitals, made orthogonal by Löwdin's method, and our own script averages over energy, so counts and shares are approximate.", "A shell's centre is the mean energy of the middle 80% of its filled states, over all its element's atoms, and its marks are the means around their 10% and 90% points. Its count includes its share of the bonds, so a formally empty shell has one too.", "What a shell has below the lowest energy that is counted, as in the 2s bands of N, O and F, is left out, so its count can be short.", "Energies are from the valence-band top, and states are counted down to −12 eV, or −17 for Sb 5s. A shell may have gaps between its marks, so its centre is a mean and needn't be a level. Weight in a distant band can pull a mark far out, and the centre too.", "The shares of the highest filled and the lowest empty state are means over any states that are degenerate with them. Those within 0.3 eV can differ, since a flatter band nearby can outweigh that state.", "The rest of the states lies in shells that aren't named, such as most elements' outer s, or in no orbital, as between the atoms. Most metals' empty p shells aren't projected on, so their neighbours' counts and shares take in part of that weight.", "The empty d shell of Ca is projected on for the shares, and not for the counts.", "The d shell of Ca is wide enough to take in part of the neighbours' states, so its weight in the filled states can be too high.", "These states are calculated without spin–orbit coupling, which would split Sb 5p.", "The remaining notes are on the crystal's structure and ground state.", "The gap in r²SCAN+rVV10 is typically 20 to 30% too narrow, by our tests.", "With spin–orbit coupling a gap in r²SCAN+rVV10 is usually too narrow, so it needn't be nearer the real one than the gap without."], "values": {"filled_shells": {"Sb 5s": {"electrons_per_atom": 1.8, "centre_eV": -8.38, "lower_mark_eV": -8.7, "upper_mark_eV": -7.7}, "Sb 5p": {"electrons_per_atom": 5.0, "centre_eV": -1.46, "lower_mark_eV": -2.5, "upper_mark_eV": -0.7}, "O 2p": {"electrons_per_atom": 5.4, "centre_eV": -3.81, "lower_mark_eV": -4.3, "upper_mark_eV": -2.9}}, "shares_within_0.3_eV_of_the_valence_band_top_percent": {"Sb 5p": 81, "Ca 3d": 12, "O 2p": 4, "the rest": 3}, "shares_within_0.3_eV_of_the_conduction_band_bottom_percent": {"Ca 3d": 85, "Sb 5p": 4, "the rest": 11}, "shares_of_the_highest_filled_state_percent": {"Sb 5p": 87, "Ca 3d": 6, "O 2p": 4, "the rest": 2}, "shares_of_the_lowest_empty_state_percent": {"Ca 3d": 89, "the rest": 11}}, "structure": {"cell": {"a": 4.669, "c": 16.207}, "sites": [["Ca", "4c", 0, 0.5, 0], ["Ca", "4e", 0, 0, 0.1651], ["Sb", "4e", 0, 0, 0.3607], ["O", "2a", 0, 0, 0]], "relaxed_in": "r²SCAN+rVV10", "starting_structure": "a measured one from the Crystallography Open Database"}, "ground_state": {"method": "r²SCAN+rVV10", "program": "our DFT code", "energy_above_hull_meV_per_atom": 0, "magnetic_order": "none"}, "run_times": {"this_property": ["Our DFT code, r²SCAN+rVV10 single point with density of states, 2 runs (7 atoms, 6×6×6 k-mesh, 13×13×13 k-mesh for the density of states): 9 s each on 16 vCPUs (AMD EPYC).", "Of these, the runs added for the analysis of the shells used 2.4 vCPU-minutes.", "Of these, the runs added for the analysis of the band edges used 2.4 vCPU-minutes."]}}